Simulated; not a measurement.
{"formula": "TiWP2", "space_group": "Imm2", "property": "relaxed structure and formation energy", "method": {"name": "r²SCAN", "program": "our DFT code", "known_error": "On compounds other than oxides and halides in our tests, it missed measured formation enthalpies by 0.06 eV per atom and volumes by 1.6% on average. Its competing phases and elements may have used any of our builds. Put on one zero, their energies agreed within 0.13 meV per atom in nine of ten, but about one magnetic run in fifty ended in another state."}, "notes": ["A learned potential took the relaxation's first steps, and DFT finished it. No distortion of lower symmetry was looked for, except any that an order of spins or orbitals brings, so the crystal may be unstable against one.", "The values with spin–orbit coupling rest on a further run, with no atom moved. All the others leave it out. In our tests on six compounds, our DFT code and VASP differed by 0.01 eV per atom on average in the coupling's effect on the formation energy.", "The hull is built from a list of measured and predicted phases of these elements, in the same method. Most of those were relaxed by a learned potential and then loosely by DFT, which in a few left the potential's cell as it was.", "In our tests the cohesive energies of 22 transition metals missed by 0.4 eV per atom on average, and a compound carries its elements' errors in proportion.", "The states at the Fermi level are averaged over about 0.1 eV.", "A label such as P1 counts that element's sites, in the structure's order.", "The formation energy is relative to ω-Ti (lower in r²SCAN than its usual form), bcc W and black P (measured enthalpies usually start from red P or else from white P, which lies higher).", "Our list of phases has no other structure of this formula, so none was compared.", "The relaxed crystal is itself among the listed phases, one from the Materials Project."], "values": {"formation_energy_eV_per_atom": -0.88, "energy_above_hull_meV_per_atom": 0, "cohesive_energy_eV_per_atom": 5.74, "band_gap_eV": 0.0, "states_at_fermi_level_per_eV_per_atom": 0.08, "unenhanced_sommerfeld_coefficient_mJ_per_K2_per_mol_of_atoms": 0.2, "density_g_per_cm3": 8.29, "volume_Å3_per_atom": 14.71, "magnetic_order": "none", "formation_energy_with_spin_orbit_eV_per_atom": -0.865, "band_gap_with_spin_orbit_eV": 0.0, "states_at_fermi_level_with_spin_orbit_per_eV_per_atom": 0.09, "dimensions_of_bonding": 3, "is_polar": true, "nearest_neighbours_Å": {"W–P": 2.44, "Ti–P": 2.47}, "neighbours": {"Ti": "6 P (4 at 2.47 and 2 at 2.49 Å), 4 W (2 at 3.19 and 2 at 3.27 Å) and 4 Ti (2 at 3.22 and 2 at 3.28 Å) [TiP₆ trigonal prism]", "W": "6 P (2 at 2.44 and 4 at 2.50 Å), 4 Ti (2 at 3.19 and 2 at 3.27 Å) and 4 W (2 at 3.22 and 2 at 3.28 Å) [WP₆ trigonal prism]", "P1": "2 W at 2.44 Å and 4 Ti at 2.47 Å", "P2": "2 Ti at 2.49 Å and 4 W at 2.50 Å"}, "lowest_mixture_of_other_formulas": [{"formula": "TiP", "space_group": "P6_3/mmc", "share_of_atoms": 0.5, "formation_energy_eV_per_atom": -1.314, "structure_is_from": "the Materials Project"}, {"formula": "WP", "space_group": "P-6m2", "share_of_atoms": 0.5, "formation_energy_eV_per_atom": -0.426, "structure_is_by_analogy": true}], "energy_above_that_mixture_meV_per_atom": -9}, "structure": {"cell": {"a": 3.216, "b": 3.282, "c": 11.147}, "sites": [["Ti", "2a", 0, 0, 0], ["W", "2b", 0, 0.5, 0.2449], ["P", "2a", 0, 0, 0.5802], ["P", "2b", 0, 0.5, 0.8323]], "relaxed_in": "r²SCAN", "before_relaxation": {"source": "a calculated one from the Materials Project", "space_group": "Imm2", "cell": {"a": 3.217, "b": 3.285, "c": 11.148}, "sites": [["Ti", "2a", 0, 0, 0], ["W", "2b", 0, 0.5, 0.2447], ["P", "2a", 0, 0, 0.5801], ["P", "2b", 0, 0.5, 0.8321]]}}, "notes_on_the_results": {"notes": ["Through its 6 P, Ti shares faces with 2 Ti, edges with 2 Ti and 4 W, and corners with 4 Ti (Ti–P–Ti 137°) and 8 W. Through its 6 P, W shares faces with 2 W, edges with 4 Ti and 2 W, and corners with 8 Ti and 4 W (W–P–W 134°).", "No lower state came from starting with parallel spins.", "It has no gap, as the valence and conduction bands overlap, by at least 0.28 eV.", "With spin–orbit coupling it has no gap, as the valence and conduction bands overlap by at least 0.21 eV. Without it there is none, as they overlap by at least 0.28 eV. The two overlaps come from different k-points, so a change in them needn't all be the coupling's."]}, "run_times": {"relaxation_and_ground_state": ["Our DFT code, r²SCAN single point, 4 runs (4 atoms): from 6 s (512 k-points, light settings) to 9 s (512 k-points, spin-polarised, light settings) on 4 vCPUs (Intel Xeon), summing to 29 s.", "Our DFT code, r²SCAN relaxation, 2 runs (4 atoms): 19 s (720 k-points, 6 steps) and 62 s (3,840 k-points, 4 steps) on 4 vCPUs (Intel Xeon).", "Our DFT code, r²SCAN single point with band energies, 4 runs (4 atoms, 768 k-points): from 6 s (bands at 48 k-points) to 27 s (bands at 1,974 k-points) on 4 vCPUs, summing to 57 s.", "Our DFT code, r²SCAN single point with density of states (4 atoms, 3,087 k-points): 17 s on 4 vCPUs (AMD EPYC 9R45).", "Our DFT code, r²SCAN+SOC single point with density of states (4 atoms, 3,087 k-points): 64 s on 4 vCPUs (Intel Xeon 6975P-C).", "Our DFT code, r²SCAN+SOC single point with band energies (4 atoms, 3,087 k-points, bands at 13 k-points): 18 s on 16 vCPUs (AMD EPYC).", "Together these used 21 vCPU-minutes."]}}